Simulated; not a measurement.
{"formula": "InAl2P3", "space_group": "Cc", "property": "effective masses", "method": {"name": "r²SCAN without spin–orbit coupling or phonons, as the bare bands' conductivity masses, averaged over each edge's carriers at 300 K", "program": "The DFT code and BoltzTraP2 26.3.1", "known_error": "In our tests against HSE06 with spin–orbit coupling, r²SCAN's mean masses were 8% off for the electrons of 12 semiconductors and 13% off for the holes of nine, which were mostly too light."}, "notes": ["A carrier's mass is the harmonic mean over directions.", "The distance to the next band is the least at one k-point, among the states within 0.1 eV of the edge.", "Spin–orbit coupling on its heavy atoms can change the masses markedly.", "Coordinates of k are in the reciprocal axes of the conventional cell.", "The remaining notes are on the crystal's structure and ground state.", "The gap in r²SCAN is typically 20 to 30% too narrow, by our tests."], "values": {"electron_mass_mₑ": 0.36, "electron_masses_by_direction_mₑ": {"along b": 0.28, "at 33° from the normal to the bc plane": 0.32, "at 33° from c": 0.65}, "electron_density_of_states_mass_mₑ": 0.48, "effective_density_of_conduction_states_at_300_K_per_cm3": 8.4e+18, "conduction_bottom_at": "zone-boundary point k = (0, 1, 0)", "distance_to_the_next_conduction_band_eV": 0.53, "hole_mass_mₑ": 0.61, "hole_masses_by_direction_mₑ": {"at 13° from the normal to the ab plane": 0.42, "at 13° from a": 0.67, "along b": 0.96}, "hole_density_of_states_mass_mₑ": 1.6, "effective_density_of_valence_states_at_300_K_per_cm3": 5e+19, "valence_top_at": "Γ", "distance_to_the_next_valence_band_eV": 0.0}, "structure": {"cell": {"a": 6.87, "b": 11.917, "c": 6.865, "beta": 109.34}, "sites": [["In", "4a", 0, 0.0863, 0], ["Al", "4a", 0.0002, 0.4172, 1], ["Al", "4a", 0.0006, 0.2535, 0.5005], ["P", "4a", 0.1067, 0.4179, 0.3673], ["P", "4a", 0.1331, 0.2609, 0.869], ["P", "4a", 0.137, 0.093, 0.3906]], "relaxed_in": "r²SCAN", "starting_structure": "a calculated one from the Alexandria database"}, "ground_state": {"method": "r²SCAN", "program": "dft", "energy_above_hull_meV_per_atom": 3, "magnetic_order": "none"}, "run_times": {"this_property": ["r²SCAN single point with band energies, 5 runs (12 atoms, 36 k-points): from 10 s (bands at 68 k-points) to 32 s (bands at 320 k-points) on 16 vCPUs, summing to 1.8 min.", "BoltzTraP2, band interpolation and Boltzmann transport (12 atoms, 5 bands, 588 irreducible k-points): 7 s on 4 vCPUs (AMD EPYC).", "Together these used 29 vCPU-minutes."]}}